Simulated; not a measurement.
{"material": "amorphous Si₃N₄", "defect": "Se in place of Si", "method": "These results are calculated by density functional theory, in the hybrid HSE06 unless a key names another functional. The film is modelled by 6 periodic cells, with no surface, which were chosen from 32 for a low energy, a wide gap and few dangling bonds. First learned NEP potentials quenched them from the melt at about 20 K/ps and a chosen density, with springs against gas molecules, and the learned PET-MAD-S 1.6 annealed those. r²SCAN then aged each by keeping whichever of over 100 local disturbances lowered it, and r²SCAN+rVV10 relaxed it to zero stress. Plain r²SCAN then relaxed its atoms once more. Each site is a random Si atom of a cell. The film only relaxes about the defect, and isn't melted or annealed with it, so an impurity that was there during growth may be bonded otherwise. Our plane-wave PAW DFT code relaxed each charge at fixed volume and spin, first in r²SCAN (500 eV) from distorted starts and from the neighbouring charges' structures, and then in HSE06 (450 eV) from the best of those, and at some sites also from the bond that two holes make in the cell with nothing added, at Γ. Spin–orbit coupling and zero-point motion are left out. Charged cells have Kumagai and Oba's correction, and vertical levels that of Gake et al., both in our own code, with the film's dielectric constants from perturbation theory in r²SCAN, at Γ in one to three of its cells. A carrier that is trapped away from the defect gets a point charge of its own, even in a neutral cell. Where such a neutral has one pair and no spin, the defect's point charge is shifted by the dipole of the ions' moves. With a distant carrier the correction is rough, and can be off by more than the error stated below.", "known_error": "In our tests, mostly on vacancies, H and main-group guests in oxides and nitrides, a site's thermodynamic level in HSE06 moved by 0.05 eV in VASP at the same structures (root mean square), by 0.2 in a cell four times as large, and by 0.2 with 60% more starts, which moved a mean of six sites by 0.1. Most hardly moved, and a few by 1 eV or more. Those starts moved HSE06's vertical levels by 0.4 eV, and formation energies in both HSE06 and r²SCAN by 0.2, apart from two sites in Si₃N₄. Where we compared them, HSE06's gaps of such cells lay from about 1.5 eV under measured ones (SiO₂ and AlN) to about 1 over (Nb₂O₅), so whether a level near an edge is in a real film's gap isn't settled.", "check_against_measurements": "We found no measured level of an identified defect in an amorphous nitride. In HSE06, eleven vertical levels in amorphous oxides were 0.9 eV from measured absorption, photoemission and detrapping energies (root mean square), which misses our bar of 0.6, though an absorption also has the attraction that these leave out. The error in a change was 1.2 eV, against 2.1 for predicting none. HSE06's thermodynamic levels in two silicate glasses failed against redox potentials in melts: under 80% of pairs were in order, and changes were worse than predicting none. A melt compensates each charge and these cells don't, and the errors follow the defect's charge, by about 1 eV for each unit.", "definitions": "A level is the Fermi level at which two relaxed charges are equal in energy, whatever barrier lies between them. A vertical level keeps the atoms of its first charge, and has no attraction between electron and hole. Each method's edges are its own highest filled and lowest empty levels of the same cell with nothing added. They can be tail states, and they and the film's own traps can lie on the miscoordinated atoms that a fast quench leaves. U is the level at which a charge gains an electron less that at which it loses one. It is given only at sites where every carrier is on or beside the defect, and the spin on the Se changes in both steps with no bond between anions made or broken, so its mean needn't be the difference of the mean levels. A carrier counts as spread if under about half of it lies in a sphere of 15 atoms' volume. So small a cell can't hold a shallow, hydrogen-like state. A state with no unpaired electron is spin-restricted. Each method has its own state of each charge, which is the lowest that it found before any correction, except that one with a spread carrier has to be 0.7 eV lower to count, and one with a carrier trapped elsewhere 0.5 eV. Charges that weren't tried can be lower, as the film itself can trap further carriers. A bond is any contact within 0.45 Å of the covalent radii's sum that no third atom bridges at over 80°. But two cations, or two anions, that have two N or O neighbours in common count as bonded only if they share a filled orbital near the gap. Formation energies have the Fermi level at the method's own valence edge, and exchange atoms with trigonal Se and Si. They leave out what the glass itself gained, where undoing the defect shows a gain. If the Se held all the change, its formal valence would be the charge plus 4. An atom's spin or share is that in its Voronoi cell. Where a state lists contacts between the film's cations, two that have an N or O neighbour in common appear only if they share a filled orbital near the gap. A real bond can be missing from that list.", "charges_tried": ["+2", "+1", "0", "−1"], "site": "5 of 6", "place_angstrom": [5.4, 6.75, 0.8], "bonds_of_the_Si_that_was_there_in_r2scan": "N at 1.67, N at 1.70, N at 1.70, N at 1.71 Å", "the_host_cells_atoms_by_number_of_bonds_in_r2scan": {"N": {"3": 62, "4": 2}, "Si": {"4": 46, "5": 2}}, "structure_before_relaxing_made_from_the_r2scan_host": {"lattice_angstrom": [[10.525, -0.231, 0.111], [-0.231, 10.888, -0.115], [0.111, -0.115, 10.634]], "positions_angstrom": {"N1": [6.14, 2.13, 5.63], "N2": [4.15, 8.65, 9.41], "N3": [0.0, 9.87, 6.11], "N4": [9.1, 1.1, 1.69], "N5": [2.66, 4.14, 2.03], "N6": [0.7, 3.73, 5.88], "N7": [0.6, 5.98, 2.21], "N8": [2.1, 9.37, 7.78], "N9": [10.3, 8.04, 4.06], "N10": [5.44, 8.87, 4.57], "N11": [0.12, 5.37, 7.87], "N12": [2.52, 6.54, 8.42], "N13": [10.25, 6.74, 10.46], "N14": [2.95, 8.1, 3.12], "N15": [2.86, 10.4, 5.28], "N16": [4.92, 2.4, 8.09], "N17": [0.61, 7.28, 6.35], "N18": [9.26, -0.08, 9.71], "N19": [9.66, 2.34, 9.97], "N20": [4.09, 3.38, 10.2], "N21": [3.01, 10.22, 1.38], "N22": [3.93, 6.18, 0.25], "N23": [1.98, 7.76, 0.43], "N24": [7.97, 9.68, 3.12], "N25": [8.22, 8.2, 5.68], "N26": [0.35, 0.19, 3.72], "N27": [6.12, 10.61, 1.55], "N28": [1.26, 1.12, 6.49], "N29": [5.15, 4.62, 6.05], "N30": [10.47, 2.83, 3.38], "N31": [7.03, 5.16, 3.85], "N32": [1.1, 1.26, 0.99], "N33": [8.49, 5.02, 9.68], "N34": [3.44, 2.35, 5.84], "N35": [2.41, 1.85, 3.49], "N36": [1.78, 5.57, 4.56], "N37": [8.13, 8.81, 0.47], "N38": [6.83, 9.54, 8.66], "N39": [6.42, 5.4, 0.99], "N40": [5.69, 7.95, 1.97], "N41": [5.95, 7.3, 7.39], "N42": [8.55, 3.98, 1.61], "N43": [3.24, 7.78, 5.89], "N44": [8.38, 3.35, 5.62], "N45": [6.32, 7.19, 10.03], "N46": [8.67, 6.76, 2.26], "N47": [4.72, 10.14, 7.23], "N48": [7.15, 2.58, 10.06], "N49": [4.84, 0.74, 3.73], "N50": [4.03, 1.66, 1.36], "N51": [7.44, 1.88, 3.26], "N52": [3.21, 0.65, 9.47], "N53": [7.64, 5.71, 6.67], "N54": [7.04, 10.66, 5.75], "N55": [5.97, 4.81, 8.76], "N56": [2.23, 3.36, 8.13], "N57": [9.67, 5.49, 4.77], "N58": [7.55, 1.21, 7.78], "N59": [4.93, 3.42, 3.47], "N60": [4.44, 6.27, 3.86], "N61": [1.66, 4.91, 10.36], "N62": [8.75, 7.65, 8.43], "N63": [0.15, 9.09, 1.59], "N64": [9.34, 1.27, 5.51], "Si65": [6.0, 5.54, 7.22], "Si66": [1.6, 10.38, 6.49], "Si67": [8.34, 9.19, 9.41], "Si68": [9.95, 9.41, 3.14], "Si69": [3.11, 4.68, 0.42], "Si70": [2.07, 8.8, 1.75], "Si71": [3.39, 1.04, 4.69], "Si72": [2.76, 0.76, 0.57], "Si73": [5.68, 3.25, 9.38], "Si74": [6.94, 5.61, 9.91], "Si75": [6.44, 10.62, 7.35], "Si76": [1.4, 4.75, 3.05], "Si77": [4.68, 0.23, 2.08], "Si78": [8.56, 3.54, 10.53], "Si79": [7.62, 5.35, 2.2], "Si80": [7.73, 0.42, 2.46], "Si81": [8.31, 1.43, 9.26], "Si82": [0.03, 0.45, 5.46], "Si83": [3.52, 10.02, 8.53], "Si84": [10.05, 1.04, 0.24], "Si85": [0.92, 6.4, 0.55], "Si86": [4.72, 7.88, 3.34], "Si87": [3.43, 2.38, 8.95], "Si88": [5.9, 2.08, 3.99], "Si89": [7.67, 7.37, 7.05], "Si90": [4.92, 2.91, 6.47], "Si91": [7.75, 1.63, 6.09], "Si92": [7.14, 9.31, 4.81], "Si93": [3.21, 7.25, 9.87], "Si94": [9.61, 6.15, 8.97], "Si95": [9.91, 2.84, 5.18], "Si96": [3.59, 2.8, 2.58], "Si97": [9.41, 7.81, 1.01], "Si98": [4.15, 9.3, 5.74], "Si99": [8.1, 4.95, 5.23], "Si100": [0.47, 5.53, 5.91], "Si101": [5.34, 4.91, 4.3], "Si102": [8.87, 2.61, 2.54], "Si103": [2.08, 7.7, 7.17], "Si104": [0.91, 1.52, 2.78], "Si105": [9.96, 6.51, 3.39], "Si106": [2.89, 6.87, 4.43], "Si107": [6.92, 9.07, 1.65], "Si108": [1.61, 4.97, 8.63], "Si109": [10.02, 8.13, 5.72], "Si110": [5.72, 8.21, 8.82], "Si111": [1.89, 2.71, 6.55], "Se112": [5.4, 6.75, 0.8]}}, "gap_in_hse06_ev": 4.1, "gap_in_r2scan_ev": 3.12, "levels": [{"charges": "+2/+1", "above_valence_edge_in_hse06_ev": 0.88, "below_conduction_edge_in_hse06_ev": 3.23, "above_valence_edge_in_r2scan_ev": -0.09, "notes_on_hse06": ["Here a carrier lies mainly on the film's atoms beyond the defect's first neighbours at charge +2 and +1, in a trap that the film has anyway or that the defect made."]}, {"charges": "+1/0", "above_valence_edge_in_hse06_ev": 0.43, "below_conduction_edge_in_hse06_ev": 3.67, "above_valence_edge_in_r2scan_ev": -0.04, "notes_on_hse06": ["Here a carrier lies mainly on the film's atoms beyond the defect's first neighbours at charge +1, in a trap that the film has anyway or that the defect made."]}, {"charges": "0/−1", "above_valence_edge_in_hse06_ev": 2.46, "below_conduction_edge_in_hse06_ev": 1.64, "above_valence_edge_in_r2scan_ev": 1.68}, {"charges": "+2/0", "above_valence_edge_in_hse06_ev": 0.65, "below_conduction_edge_in_hse06_ev": 3.45, "above_valence_edge_in_r2scan_ev": -0.07, "notes_on_hse06": ["Here a carrier lies mainly on the film's atoms beyond the defect's first neighbours at charge +2, in a trap that the film has anyway or that the defect made."]}], "vertical_levels": [{"from_charge": "−1", "to_charge": "0", "above_valence_edge_in_hse06_ev": 0.86, "below_conduction_edge_in_hse06_ev": 3.25}], "states_in_hse06": [{"charge": "+2", "unpaired_electrons": 0, "carriers": "some trapped elsewhere in the film", "lowest_of_the_charges_tried_at_fermi_levels": "below 0.65 eV", "formation_energy_in_r2scan_ev": 5.68, "correction_included_in_hse06_ev": 0.92, "bonds_of_the_added_Se": "N at 1.76, N at 1.76, N at 1.82 Å", "new_bonds_between_anions": ["N54–N64 at 1.46 Å"], "trapped_pairs": [{"what": "two holes, in a new bond", "mainly_on": [{"atom": "N54", "from_the_added_atom_angstrom": 6.6, "bonds": "N at 1.46, Si at 1.70, Si at 1.74 Å"}, {"atom": "N64", "from_the_added_atom_angstrom": 7.5, "bonds": "N at 1.46, Si at 1.70, Si at 1.71 Å"}]}], "other_minima": [{"uncorrected_energy_over_this_in_hse06_ev": 0.74, "unpaired_electrons": 2}, {"uncorrected_energy_over_this_in_hse06_ev": 1.75, "unpaired_electrons": 0}], "unpaired_electrons_tried_in_either_method": [0, 2], "starts": {"HSE06": 4, "r²SCAN": 19}, "largest_force_ev_per_angstrom": 0.04, "relaxed_positions_of_atoms_that_moved_over_0.15_angstrom": {"N4": [8.99, 0.89, 1.59], "N5": [2.82, 4.23, 2.02], "N6": [0.82, 3.84, 5.77], "N10": [5.5, 9.0, 4.61], "N22": [4.03, 6.06, 0.08], "N23": [2.13, 7.7, 0.49], "N24": [8.11, 9.61, 3.27], "N25": [8.25, 7.99, 5.63], "N27": [6.0, 10.29, 1.44], "N28": [1.03, 1.2, 6.38], "N30": [10.2, 2.55, 3.37], "N33": [8.43, 5.14, 9.8], "N36": [1.92, 5.74, 4.63], "N40": [5.62, 7.72, 1.98], "N42": [8.48, 3.83, 1.66], "N43": [3.3, 7.92, 6.03], "N44": [8.58, 3.28, 5.59], "N45": [6.33, 7.45, 10.11], "N51": [7.28, 1.57, 3.12], "N54": [7.36, 10.47, 5.86], "N55": [5.93, 4.92, 8.87], "N57": [9.77, 5.29, 4.73], "N60": [4.58, 6.39, 4.15], "N64": [8.6, 0.57, 5.61], "Si66": [1.47, 10.46, 6.45], "Si74": [6.86, 5.81, 10.01], "Si76": [1.89, 5.19, 3.04], "Si80": [7.69, 0.03, 2.36], "Si82": [-0.25, 0.45, 5.45], "Si86": [4.8, 7.97, 3.44], "Si91": [7.75, 1.93, 6.18], "Si92": [7.27, 9.18, 4.75], "Si95": [10.08, 3.42, 4.81], "Si100": [0.55, 5.6, 6.03], "Si102": [8.69, 2.34, 2.48], "Si106": [3.02, 7.02, 4.61], "Si107": [6.48, 8.67, 0.83], "Se112": [4.97, 6.07, 1.57]}}, {"charge": "+1", "unpaired_electrons": 1, "carriers": "some trapped elsewhere in the film", "formation_energy_in_r2scan_ev": 5.59, "correction_included_in_hse06_ev": 0.35, "bonds_of_the_added_Se": "N at 1.75, N at 1.76, N at 1.83 Å", "atoms_with_most_spin": [{"atom": "N54", "spin": 0.7, "from_the_added_atom_angstrom": 6.6, "bonds": "Si at 1.73, Si at 1.75, Si at 2.01 Å"}], "other_minima": [{"uncorrected_energy_over_this_in_hse06_ev": 0.09, "unpaired_electrons": 1}, {"uncorrected_energy_over_this_in_hse06_ev": 0.66, "unpaired_electrons": 1}], "unpaired_electrons_tried_in_either_method": [1], "starts": {"HSE06": 3, "r²SCAN": 24}, "largest_force_ev_per_angstrom": 0.025, "relaxed_positions_of_atoms_that_moved_over_0.15_angstrom": {"N4": [9.01, 0.93, 1.59], "N22": [4.0, 6.02, 0.08], "N23": [2.1, 7.66, 0.51], "N24": [8.13, 9.71, 3.3], "N27": [6.01, 10.3, 1.44], "N30": [10.3, 2.65, 3.34], "N33": [8.42, 5.14, 9.78], "N40": [5.56, 7.72, 1.98], "N45": [6.33, 7.44, 10.12], "N51": [7.34, 1.61, 3.14], "N60": [4.52, 6.35, 4.14], "Si69": [3.02, 4.56, 0.32], "Si74": [6.85, 5.81, 10.0], "Si76": [1.6, 4.91, 3.06], "Si80": [7.71, 0.08, 2.35], "Si102": [8.75, 2.4, 2.48], "Si107": [6.47, 8.66, 0.85], "Se112": [4.94, 6.05, 1.56]}}, {"charge": "0", "unpaired_electrons": 0, "carriers": "on or beside the defect", "lowest_of_the_charges_tried_at_fermi_levels": "above 0.65 eV and below 2.46 eV", "formation_energy_in_r2scan_ev": 5.55, "bonds_of_the_added_Se": "N at 1.75, N at 1.76, N at 1.83 Å", "unpaired_electrons_tried_in_either_method": [0, 2], "starts": {"HSE06": 1, "r²SCAN": 27}, "largest_force_ev_per_angstrom": 0.031, "relaxed_positions_of_atoms_that_moved_over_0.15_angstrom": {"N4": [9.06, 0.96, 1.63], "N22": [3.98, 6.02, 0.09], "N23": [2.09, 7.66, 0.51], "N24": [8.14, 9.73, 3.32], "N27": [6.03, 10.31, 1.46], "N33": [8.41, 5.15, 9.79], "N40": [5.54, 7.73, 1.98], "N45": [6.32, 7.46, 10.12], "N51": [7.35, 1.64, 3.14], "N55": [5.92, 4.94, 8.86], "N60": [4.48, 6.34, 4.11], "Si69": [2.99, 4.56, 0.34], "Si74": [6.84, 5.83, 10.01], "Si80": [7.73, 0.1, 2.38], "Si102": [8.77, 2.44, 2.51], "Si107": [6.47, 8.67, 0.86], "Se112": [4.92, 6.05, 1.56]}}, {"charge": "−1", "unpaired_electrons": 1, "carriers": "on or beside the defect", "lowest_of_the_charges_tried_at_fermi_levels": "above 2.46 eV", "formation_energy_in_r2scan_ev": 7.23, "correction_included_in_hse06_ev": 0.01, "bonds_of_the_added_Se": "N at 1.79, N at 1.81, N at 2.28 Å", "atoms_with_most_spin": [{"atom": "Se112", "spin": 0.41}, {"atom": "N40", "spin": 0.31, "from_the_added_atom_angstrom": 2.3, "bonds": "Si at 1.65, Si at 1.66, Se at 2.28 Å"}], "unpaired_electrons_tried_in_either_method": [1], "starts": {"HSE06": 1, "r²SCAN": 27}, "largest_force_ev_per_angstrom": 0.04, "relaxed_positions_of_atoms_that_moved_over_0.15_angstrom": {"N22": [3.93, 5.94, -0.07], "N23": [2.11, 7.63, 0.51], "N24": [8.15, 9.77, 3.34], "N27": [6.06, 10.38, 1.43], "N33": [8.37, 5.18, 9.84], "N40": [5.98, 7.8, 2.25], "N45": [6.31, 7.48, 10.21], "N51": [7.36, 1.67, 3.16], "N55": [5.92, 4.93, 8.87], "N60": [4.52, 6.32, 4.12], "Si69": [2.97, 4.53, 0.31], "Si74": [6.79, 5.83, 10.07], "Si80": [7.73, 0.14, 2.39], "Si86": [4.87, 7.91, 3.46], "Si102": [8.76, 2.48, 2.51], "Si107": [6.54, 8.68, 0.96], "Se112": [4.75, 6.02, 1.52]}}]}